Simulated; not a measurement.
{"formula": "Pt2NiAl", "space_group": "Fm-3m", "property": "Bader charges", "method": {"name": "r²SCAN, with Bader's analysis of the density", "program": "our DFT code", "known_error": "In our tests on over 100 crystals, our DFT code's and VASP's mean charges of an element differed by 0.01 e in the median, and by about 0.3 e at most, in perchlorates, where our DFT code's match a calculation with all the electrons."}, "notes": ["A Bader charge is not an oxidation state: in a salt it's usually smaller, and in an alloy it also counts how the atoms share the space.", "Our own script averages the atoms' charges, and gives any maximum of the density on a bond between two like atoms of a non-metal or metalloid to those atoms.", "Electrons between the atoms, as in an electride, count as an atom's unless the density has a maximum there.", "The values leave out spin–orbit coupling.", "The remaining notes are on the crystal's structure and ground state.", "r²SCAN can give a metal moments that are too large, or that the real one lacks, and can choose the wrong order."], "structure": {"cell": {"a": 6.012}, "sites": [["Pt", "8c", 0.25, 0.25, 0.25], ["Ni", "4a", 0, 0, 0], ["Al", "4b", 0.5, 0.5, 0.5]], "relaxed_in": "r²SCAN", "starting_structure": "a calculated one from the Alexandria database"}, "values": {"mean_charges_e": {"Pt": -1.26, "Ni": 0.32, "Al": 2.2}, "mean_basin_volumes_Å3": {"Pt": 19.8, "Ni": 10.0, "Al": 4.7}}, "ground_state": {"method": "r²SCAN", "program": "our DFT code", "energy_above_hull_meV_per_atom": 84, "magnetic_order": "ferromagnetic"}, "notes_on_the_results": {"notes": ["The remaining notes are on the crystal's structure and ground state.", "The crystal lies 84 meV per atom above another structure of this formula, one from Alexandria in space group P4/mmm."]}, "run_times": {"this_property": ["Our DFT code, r²SCAN single point with Bader charges (4 atoms, 16×16×16 k-mesh, spin-polarised): 46 s on 4 vCPUs (Intel Xeon)."]}}